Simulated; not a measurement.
{"formula": "TiRhIrCu", "space_group": "Pmmm", "property": "plasma frequency and Fermi velocity", "method": {"name": "r²SCAN", "program": "The DFT code and BoltzTraP2 26.3.1", "known_error": "In our tests on 28 metals, its plasma frequencies missed the measured ones by 13% in the median and were mostly too high, most of all in the magnets Fe and FeSn, at 1.7 and 2.6 times the measured."}, "notes": ["BoltzTraP2 interpolated the bands from 588 irreducible k-points. The sums over the Fermi surface are at 300 K, without spin–orbit coupling. The plasma frequency is Drude's, unscreened. All electrons are taken to have one mean free path λ, which isn't calculated. Correlations that make electrons heavier are left out.", "These are the figures of the magnetic order that is given, and can change much with that order."], "caution": "The crystal's structure or ground state is in some doubt; see the notes after the results.", "structure": {"cell": {"a": 3.529, "b": 3.914, "c": 3.928}, "sites": [["Ti", "1a", 0, 0, 0], ["Rh", "1f", 0.5, 0.5, 0], ["Ir", "1d", 0.5, 0, 0.5], ["Cu", "1g", 0, 0.5, 0.5]], "relaxed_in": "r²SCAN", "starting_structure": "a calculated one from the Alexandria database"}, "values": {"plasma_frequency_eV": 4.27, "rms_fermi_velocity_1e5_m_per_s": 3.44, "resistivity_times_mean_free_path_1e-16_ohm_m2": 10.5, "lowest_plasma_frequency_eV": 3.24, "highest_plasma_frequency_eV": 4.9, "resistivity_times_mean_free_path_along_best_axis_1e-16_ohm_m2": 7.85, "resistivity_times_mean_free_path_along_worst_axis_1e-16_ohm_m2": 18.5, "spin_polarisation_of_current_percent": -17}, "ground_state": {"method": "r²SCAN", "program": "dft", "energy_above_hull_meV_per_atom": 49, "magnetic_order": "ferromagnetic", "kind_of_order_is_decided_in_this_method": false}, "notes_on_the_results": {"notes": ["The plasma frequency is 4.90 eV along b, 4.50 along c and 3.24 along a, with a root mean square of 4.27.", "The resistivity times λ is 7.85 × 10⁻¹⁶ Ω m² along b, 9.59 along c and 18.5 along a, with a harmonic mean of 10.5.", "The mean plasma frequency is 2.75 eV for the majority spin and 3.27 eV for the minority spin, which add in squares. In these sums the two spins have 0.28 and 0.52 states per eV and atom, with root-mean-square velocities of 3.74 and 3.27 × 10⁵ m/s. With one relaxation time, the current's spin polarisation is 17%, in favour of the minority spin.", "The remaining notes are on the crystal's structure and ground state.", "The magnetic order is undecided, since the lowest states are too close to rank with confidence. DFT often gives a metal weak moments that the real one lacks, so this one's may not be real."]}, "run_times": {"this_property": ["r²SCAN single point with band energies, 3 runs (4 atoms, 3,744 k-points, spin-polarised): from 11 s (bands at 320 k-points) to 20 s (bands at 225 k-points) on 16 vCPUs (AMD EPYC), summing to 47 s.", "BoltzTraP2, band interpolation and Boltzmann transport, 2 runs (4 atoms, 14 bands): 16 s (225 irreducible k-points) and 20 s (588 irreducible k-points) on 4 vCPUs (AMD EPYC).", "Together these used 15 vCPU-minutes."]}}